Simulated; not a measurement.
{"formula": "Rb4Au2AsP", "space_group": "Amm2", "property": "band gap", "method": {"name": "HSE06, without phonons or spin–orbit coupling, but for the values that name the coupling", "program": "dft", "known_error": "In our tests on 150 semiconductors to which it gave 1 to 4 eV, HSE06 missed the measured gap by 0.3 eV on average, and was up to about 1 eV too narrow in ionic ones."}, "notes": ["The change that spin–orbit coupling makes to the gap is from HSE06 made self-consistent with it.", "In our tests on 16 gaps under 4 eV, HSE06 with the coupling was 0.2 eV narrower than measured on average, and it can be 1 eV narrower in an ionic crystal."], "structure": {"cell": {"a": 6.332, "b": 10.263, "c": 7.64}, "sites": [["Rb", "4d", 0, 0.1702, 0], ["Rb", "4e", 0.5, 0.1715, 0.2984], ["Au", "4c", 0.2538, 0, 0.6567], ["As", "2a", 0, 0, 0.4044], ["P", "2b", 0.5, 0, 0.8942]], "relaxed_in": "r²SCAN+rVV10", "starting_structure": "a calculated one from the Open Quantum Materials Database"}, "values": {"band_gap_eV": 1.5, "gap_type": "direct", "valence_top_at": "Γ", "conduction_bottom_at": "Γ", "least_direct_gap_eV": 1.5, "band_gap_with_spin_orbit_eV": 1.43, "least_direct_gap_with_spin_orbit_eV": 1.43}, "ground_state": {"method": "r²SCAN+rVV10", "program": "dft", "energy_above_hull_meV_per_atom": 0, "band_gap_eV": 1.14, "band_gap_with_spin_orbit_eV": 1.06, "magnetic_order": "none"}, "run_times": {"this_property": ["HSE06 single point with band energies (8 atoms, 105 k-points, bands at 4 k-points): 45 s on 16 vCPUs (Intel Xeon).", "HSE06 single point (8 atoms, 3×3×3 k-mesh): 14 s on 16 vCPUs (Intel Xeon).", "HSE06+SOC single point (8 atoms, 3×3×3 k-mesh): 88 s on 16 vCPUs (Intel Xeon).", "Together these used 39 vCPU-minutes."]}}